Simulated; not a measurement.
{"formula": "HgS", "space_group": "I-43m", "property": "effective masses", "method": {"name": "r²SCAN+rVV10 without spin–orbit coupling or phonons, as the bare bands' conductivity masses, averaged over each edge's carriers at 300 K", "program": "The DFT code and BoltzTraP2 26.3.1"}, "notes": ["The distance to the next band is the least at one k-point, among the states within 0.1 eV of the edge.", "Spin–orbit coupling on its heavy atoms can change the masses markedly.", "Spin–orbit coupling splits a degenerate valence top, and in our tests on nine cubic crystals made the holes' density-of-states mass 1.8 times lighter."], "caution": "Some of these results are doubtful; see the notes after them.", "values": {"electron_mass_mₑ": 0.082, "electron_density_of_states_mass_mₑ": 0.075, "effective_density_of_conduction_states_at_300_K_per_cm3": 5.1e+17, "conduction_bottom_at": "Γ", "distance_to_the_next_conduction_band_eV": 3.17, "hole_mass_mₑ": 1.3, "hole_density_of_states_mass_mₑ": 2.4, "effective_density_of_valence_states_at_300_K_per_cm3": 9.6e+19, "valence_top_at": "H", "distance_to_the_next_valence_band_eV": 0.0}, "measured": ["Measured on HgS (zinc blende, F-43m): electron mass 0.05 m_e.", "Measured on HgS (β, F-43m): electron mass 0.028 m_e."], "structure": {"cell": {"a": 8.041}, "sites": [["Hg", "8c", 0.17, 0.17, 0.17], ["S", "8c", 0.3423, 0.3423, 0.3423]], "relaxed_in": "r²SCAN+rVV10", "starting_structure": "a calculated one from the Alexandria database"}, "ground_state": {"method": "r²SCAN+rVV10", "program": "dft", "energy_above_hull_meV_per_atom": 194, "magnetic_order": "none"}, "notes_on_the_results": {"notes": ["Three bands meet at the valence top, to within 5 meV.", "The gap of these bands, 0.41 eV, is well under HSE06's with spin–orbit coupling, 1.04, so a light band's mass is probably too light.", "The remaining notes are on the crystal's structure and ground state.", "The crystal lies 194 meV per atom above another structure of this formula, a measured one (COD 9012082) in space group P3_221.", "In r²SCAN+rVV10, a gap as narrow as this crystal's is often half the real one, or less."], "on_the_method": {"known_error": "These bands' gap is far from HSE06's, which our tests don't cover, and a light band's mass can then be off by a factor of two or more."}}, "run_times": {"this_property": ["r²SCAN+rVV10 single point with band energies, 2 runs (8 atoms, 5×5×5 k-mesh): 9 s (bands at 16 k-points) and 14 s (bands at 18 k-points) on 4 vCPUs.", "r²SCAN+rVV10 single point with band energies, 4 runs (8 atoms, 5×5×5 k-mesh): from 5 s (bands at 69 k-points) to 19 s (bands at 320 k-points) on 16 vCPUs, summing to 47 s.", "BoltzTraP2, band interpolation and Boltzmann transport (8 atoms, 4 bands, 155 irreducible k-points): 7 s on 4 vCPUs (AMD EPYC).", "Together these used 15 vCPU-minutes."]}}